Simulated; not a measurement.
{"formula": "Ta3Nb4Mo", "space_group": "P4/mmm", "property": "plasma frequency and Fermi velocity", "method": {"name": "r²SCAN", "program": "The DFT code and BoltzTraP2 26.3.1", "known_error": "In our tests on 28 metals, its plasma frequencies missed the measured ones by 13% in the median and were mostly too high, most of all in the magnets Fe and FeSn, at 1.7 and 2.6 times the measured."}, "notes": ["BoltzTraP2 interpolated the bands from 2310 irreducible k-points. The sums over the Fermi surface are at 300 K, without spin–orbit coupling. The plasma frequency is Drude's, unscreened. All electrons are taken to have one mean free path λ, which isn't calculated. Correlations that make electrons heavier are left out."], "values": {"plasma_frequency_eV": 7.59, "rms_fermi_velocity_1e5_m_per_s": 5.83, "resistivity_times_mean_free_path_1e-16_ohm_m2": 5.3, "lowest_plasma_frequency_eV": 6.87, "highest_plasma_frequency_eV": 7.93, "resistivity_times_mean_free_path_along_best_axis_1e-16_ohm_m2": 4.77, "resistivity_times_mean_free_path_along_worst_axis_1e-16_ohm_m2": 6.81}, "structure": {"cell": {"a": 3.274, "c": 13.206}, "sites": [["Ta", "1a", 0, 0, 0], ["Ta", "2g", 0, 0, 0.2517], ["Nb", "2h", 0.5, 0.5, 0.1266], ["Nb", "2h", 0.5, 0.5, 0.3811], ["Mo", "1b", 0, 0, 0.5]], "relaxed_in": "r²SCAN", "starting_structure": "a calculated one from the Alexandria database"}, "ground_state": {"method": "r²SCAN", "program": "dft", "energy_above_hull_meV_per_atom": 33, "magnetic_order": "none"}, "notes_on_the_results": {"notes": ["The plasma frequency is 7.93 eV in the ab plane and 6.87 along c, with a root mean square of 7.59. On their own k-mesh, these sums have 1.15 states per eV and atom at the Fermi level.", "The resistivity times λ is 4.77 × 10⁻¹⁶ Ω m² in the ab plane and 6.81 along c, with a harmonic mean of 5.30."]}, "run_times": {"this_property": ["r²SCAN single point with band energies, 2 runs (8 atoms, 288 k-points): 11 s (bands at 70 k-points) and 16 s (bands at 156 k-points) on 4 vCPUs (AMD EPYC).", "r²SCAN single point with band energies, 8 runs (8 atoms, 288 k-points): from 9 s (bands at 360 k-points) to 19 s (bands at 1,155 k-points) on 16 vCPUs (AMD EPYC), summing to 1.9 min.", "BoltzTraP2, band interpolation and Boltzmann transport, 5 runs (8 atoms, 12 bands): from 10 s (70 irreducible k-points) to 54 s (2,310 irreducible k-points) on 4 vCPUs (Intel Xeon), summing to 1.8 min.", "Together these used 40 vCPU-minutes."]}}